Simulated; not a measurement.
{"formula": "CuTiTe2", "space_group": "P2_1/m", "property": "magnetocrystalline anisotropy and orbital moments", "method": {"name": "r²SCAN with spin–orbit coupling, in the projected form, by second variation, summed by tetrahedra", "program": "dft", "known_error": "On 20 ferromagnetic metals in our tests, given their measured structures and orders, it had the measured easy direction for 16 and the anisotropy constant within a factor of two for 10, but another order can reverse its sign. r²SCAN has no unique form for spins that can tilt. On 60 random magnets with small cells, in the DFT code but with smearing, older PAW data and coarser k-meshes, the spin–orbit part in its multicollinear form, which we trust less, differed from the projected form's by a median of 21%, and had the other sign for 6. In the projected form, second variation came within 10% of self-consistent runs for 56 of the 58 of those that had both."}, "notes": ["These values belong to the calculated collinear order, which may well not be the real one, and another order would have others.", "The anisotropy is for 0 K, and includes the dipolar energy. We haven't tested the orbital moments against measurements.", "An element's sites are numbered as they come in the structure.", "The remaining notes are on the crystal's structure and ground state.", "r²SCAN can give a metal moments that are too large, or that the real one lacks, and can choose the wrong order."], "caution": "Some of these results are doubtful; see the notes after them.", "values": {"anisotropy_constant_MJ_per_m3": 0.013, "anisotropy_energy_meV_per_magnetic_atom": 0.0078, "easy_axis": "b", "hard_axis": "[0.57 0 1]", "direction_is_clear_of_the_k_point_error": false, "spin_magnetisation_T": 0.13, "orbital_moments_μB": {"spins along b": {"Ti": -0.014, "Te1": 0.008, "Te2": 0.005}, "spins along [4 0 −1]": {"Ti": -0.023, "Te1": 0.007, "Te2": 0.006}}}, "structure": {"cell": {"a": 6.938, "b": 3.992, "c": 7.186, "beta": 109.17}, "sites": [["Cu", "2e", 0.1016, 0.25, 0.0959], ["Ti", "2e", 0.305, 0.25, 0.5065], ["Te", "2e", 0.5005, 0.25, 0.2302], ["Te", "2e", 0.9943, 0.25, 0.7116]], "relaxed_in": "r²SCAN", "starting_structure": "a calculated one from the Alexandria database"}, "ground_state": {"method": "r²SCAN", "program": "dft", "energy_above_hull_meV_per_atom": 25, "magnetic_order": "ferromagnetic"}, "notes_on_the_results": {"notes": ["Spin–orbit coupling is added to the collinear state by second variation. In r²SCAN the spin moments within atomic spheres are Ti 0.90, Te1 −0.05, Te2 −0.04 μB.", "The easiest direction comes out as b. Spins along [4 0 −1] cost 0.008 meV per magnetic atom more, and along [0.57 0 1], the hardest, 0.253. The barrier between the first two is K = 0.013 MJ/m³, to within about 0.071 from the k-points and how they are summed. K is too near its error, so which direction is easier isn't settled.", "In meV per magnetic atom, the energy along [4 0 −1] less that along b is made of −0.0071 from spin–orbit coupling in second variation with smearing, +0.0143 from removing the smearing and +0.0006 from the dipolar fields between the atoms (without a sample's shape). Half the change in each element's spin–orbit energy is Cu −0.0442, Ti −0.0132, Te +0.0494. That splits what two elements cause together equally between them, and would add up to the first part if second order were exact. The shares leave out what removing the smearing adds, so they are at best a rough guide to which element causes the anisotropy.", "Orbital moments are means over a site's atoms, projected on orthogonalised (Löwdin) atomic orbitals, in second variation, and positive where parallel to the atom's spin.", "The anisotropy field 2|K|/M would be 0.268 T and the hardness 1.03, but no field, magnetic hardness or energy product is given as a value, since K's sign isn't settled.", "The elements' parts nearly cancel, so second variation may be far off a self-consistent result.", "The dipolar part is summed over the spin density of the run without spin–orbit coupling. It leaves out each atom's field on itself, taking an atom to be all the points that lie nearest to it. With touching spheres as the atoms, it would be +0.000 meV per magnetic atom, in place of +0.001.", "In its projected form, r²SCAN sees the spin density only along the direction that is being tested, so a tilt of the spins away from that direction has no exchange field.", "The finest k-mesh has 2,016 points. The directions' energies are summed on it by tetrahedra, which have no smearing but converge more slowly with the k-mesh. The density, the spin and orbital moments and the elements' shares have a Gaussian smearing of 0.1 eV. The PAW data and the cutoff, of 495 eV, are the defaults of the DFT code."]}, "run_times": {"this_property": ["r²SCAN single point (8 atoms, 252 k-points, spin-polarised): 24 s on 8 vCPUs (Intel Xeon).", "NumPy and SciPy, dipolar sum over the spin density: 3 s on 8 vCPUs (Intel Xeon).", "r²SCAN single point with force-theorem magnetic anisotropy, continued from the converged state (8 atoms, 252 k-points, 2,016-point k-mesh for the non-self-consistent bands, spin-polarised): 4.0 min on 8 vCPUs (Intel Xeon).", "Together these used 35 vCPU-minutes."]}}